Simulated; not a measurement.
{"material": "amorphous Al₇₈Si₂₂ oxynitride with 8% N", "family": "silicate glasses and oxynitrides", "design": {"base": "Al", "second": "Si", "second_percent": 22, "third": null, "third_percent": 0, "fourth": null, "fourth_percent": 0, "nitrogen": 8}, "nominal_atomic_percent": {"Al": 30.61, "N": 4.86, "O": 55.89, "Si": 8.63}, "method": "One cell of this glass, which learned potentials quenched from the melt and DFT then relaxed. One cell's values scatter about the glass's. Springs kept the hot anions from pairing. So fast a quench leaves more disorder than a real glass has, and the composition may really crystallise or unmix. VASP then calculated the cells in r²SCAN+rVV10 at one k-point, without spin. A cell counts as relaxed if no force is over 0.15 eV/Å. A learned potential proposes how the ions follow a strain or a field, and directions in which it slides are pinned. That can leave one cell's modulus a fifth too high. The moduli are Voigt's averages, an upper bound. Neighbours are counted within 1.32 times the cation's usual distance to its three nearest anions, and their means are over the cations. The mean bond length averages each kind of bond's median. The formation energy is from the elements' crystals and molecules, whose runs had their own cutoff and k-meshes, with no correction. The electrons' responses are plain r²SCAN's. The spectrum is of independent electrons on a finer mesh, with the empty bands raised by HSE06's shift. Tauc's line is fitted where α is 30,000 to 200,000 per cm, and no gap is given where it ends well below the cells' lowest transitions. The index is at 633 nm, from ε∞ in a finite field, with that spectrum's dispersion.", "check_against_measurements": {"summary": "Against measurements on dense films and bulk glasses of oxides and oxynitrides, this method's mean error, and its root-mean-square error in a change, were: density 1% low and 5% (45 cases); Young's modulus 18% low and 21% (29 cases); index 1% high and 3% (34 cases); dielectric constant κ 3% low and 37% (76 cases); Tauc gap 13% low and 23% (31 cases, and 1 with no value). Over amorphous materials of all sorts, they were 1% high and 2% for 50 bond lengths, and 1% high and 13% for 53 coordination numbers. No formation energy or thermal conductivity was compared.", "properties": {"density": {"bar": "met", "least_change_taken_as_resolved": "12%"}, "Young's modulus": {"bar": "missed, with an error in a change of 21% (23% among films), against a bar of 11% and 64% for predicting no change", "least_change_taken_as_resolved": "26%"}, "refractive index": {"bar": "missed, with an error in a change of 4.1% among films, against a bar of 3.5% and 19% for predicting no change", "least_change_taken_as_resolved": "7%"}, "dielectric constant κ": {"bar": "missed, with an error in a change of 37% (45% among films), against a bar of 15% and 90% for predicting no change", "least_change_taken_as_resolved": "57%"}, "Tauc gap": {"bar": "missed, with an error in a change of 23%, against a bar of 9% and 39% for predicting no change", "least_change_taken_as_resolved": "26%"}, "mean bond length": {"bar": "missed, with an error in a change of 2.7% among films, against a bar of 2% and 22% for predicting no change", "least_change_taken_as_resolved": "4%"}, "mean coordination number": {"bar": "missed, with an error in a change of 13% (15% among films), against a bar of 10% and 69% for predicting no change", "least_change_taken_as_resolved": "17%"}}}, "atoms_in_the_cell": {"Al": 31, "N": 5, "O": 57, "Si": 9}, "density_g_per_cm3": 3.118, "youngs_modulus_gpa": 150.188, "mean_coordination": 4.475, "mean_bond_length_angstrom": 1.791, "formation_energy_ev_per_atom": -2.957, "static_dielectric_constant": 8.223, "refractive_index": 1.699, "tauc_gap_ev": 5.344, "bulk_modulus_gpa": 113.964, "shear_modulus_gpa": 58.651, "electronic_dielectric_constant": 2.84, "hse06_gap_between_levels_at_gamma_ev": 5.14, "failures": [], "structure_from_the_learned_potential": {"cubic_cell_side_angstrom": 10.342, "positions_angstrom": {"Al": [[2.685, 3.737, 5.93], [1.671, 9.023, 1.637], [4.732, 2.315, 5.201], [8.567, 0.309, 2.803], [5.169, 6.984, 10.231], [9.945, 7.712, 3.139], [1.021, 6.978, 8.592], [2.348, 3.127, 1.143], [3.812, 9.684, 9.918], [8.048, 6.224, 0.039], [0.597, 5.956, 5.54], [1.064, 4.433, 3.231], [7.43, 1.322, 10.136], [3.368, 4.827, 8.926], [7.604, 6.157, 4.881], [2.524, 7.42, 3.86], [8.236, 4.731, 2.721], [5.28, 7.543, 3.139], [7.643, 9.338, 4.944], [4.957, 9.607, 4.965], [0.812, 10.045, 9.079], [4.757, 5.323, 6.386], [6.491, 2.975, 8.044], [5.812, 4.313, 0.691], [7.197, 10.21, 7.785], [0.32, 4.355, 9.491], [1.24, 1.162, 3.35], [6.416, 9.247, 0.738], [6.897, 5.646, 7.889], [4.83, 4.884, 3.499], [4.044, 0.655, 2.363]], "N": [[10.029, 1.256, 2.424], [5.89, 2.736, 9.916], [4.271, 4.068, 5.029], [4.163, 5.514, 0.179], [3.696, 6.249, 2.964]], "O": [[1.408, 0.417, 7.648], [0.71, 6.191, 3.724], [1.278, 4.295, 5.099], [8.049, 6.966, 8.108], [3.233, 1.985, 6.281], [3.034, 4.908, 7.174], [4.124, 0.82, 9.017], [4.492, 7.119, 6.546], [6.13, 6.09, 3.799], [4.767, 9.987, 1.133], [2.131, 7.136, 5.587], [0.065, 8.305, 9.22], [9.221, 5.199, 5.793], [8.934, 9.141, 3.662], [4.653, 0.919, 4.081], [3.934, 8.541, 3.949], [4.728, 8.351, 9.352], [5.309, 4.429, 7.916], [6.314, 2.414, 6.018], [6.474, 5.965, 9.581], [6.275, 8.87, 3.933], [1.378, 0.75, 5.026], [9.598, 0.051, 9.966], [1.243, 8.489, 3.341], [7.882, 4.138, 7.869], [2.381, 0.154, 2.457], [1.685, 5.488, 9.24], [6.535, 5.66, 6.189], [6.781, 10.018, 9.5], [7.389, 5.051, 1.247], [5.795, 7.666, 1.416], [3.096, 3.219, 9.631], [9.816, 3.959, 2.403], [10.23, 8.491, 1.435], [5.17, 3.811, 2.221], [0.118, 3.817, 7.826], [8.622, 6.361, 3.344], [3.378, 9.592, 6.234], [2.053, 9.82, 10.31], [0.692, 2.967, 0.329], [2.369, 7.956, 8.075], [7.564, 3.628, 3.951], [0.064, 7.055, 7.003], [1.873, 2.799, 2.907], [7.432, 0.21, 1.462], [8.486, 2.554, 0.515], [9.592, 5.615, 9.973], [7.763, 0.908, 4.342], [8.218, 7.697, 5.596], [8.041, 8.024, 0.305], [1.956, 4.844, 1.606], [2.451, 7.517, 1.046], [8.739, 9.415, 7.274], [7.52, 1.549, 8.229], [8.947, 2.606, 5.97], [6.321, 9.858, 6.233], [3.712, 1.949, 1.154]], "Si": [[7.664, 2.403, 5.008], [3.118, 7.917, 6.675], [4.305, 2.11, 9.934], [8.909, 7.813, 7.083], [3.06, 6.063, 1.404], [2.27, 0.581, 6.324], [9.799, 2.561, 1.414], [9.412, 8.843, 0.088], [9.189, 3.929, 6.868]]}}, "structure_relaxed_by_dft": {"cubic_cell_side_angstrom": 10.332, "positions_angstrom": {"Al": [[2.667, 3.716, 5.909], [1.647, 9.021, 1.629], [4.732, 2.315, 5.18], [8.57, 0.297, 2.825], [5.162, 6.988, 10.215], [9.926, 7.71, 3.147], [0.926, 6.912, 8.708], [2.371, 3.122, 1.145], [3.792, 9.673, 9.905], [8.103, 6.256, 10.222], [0.586, 5.948, 5.558], [1.074, 4.433, 3.234], [7.484, 1.308, 10.104], [3.409, 4.803, 8.903], [7.589, 6.129, 4.872], [2.502, 7.406, 3.867], [8.246, 4.742, 2.684], [5.258, 7.548, 3.131], [7.615, 9.314, 4.956], [4.934, 9.581, 4.981], [0.794, 10.05, 9.066], [4.724, 5.306, 6.357], [6.479, 2.95, 8.034], [5.887, 4.368, 0.632], [7.173, 10.193, 7.782], [0.375, 4.328, 9.473], [1.249, 1.16, 3.352], [6.41, 9.249, 0.747], [6.837, 5.613, 7.869], [4.843, 4.891, 3.46], [4.042, 0.64, 2.373]], "N": [[10.026, 1.249, 2.43], [5.922, 2.738, 9.895], [4.248, 4.061, 4.982], [4.165, 5.516, 0.179], [3.688, 6.256, 2.944]], "O": [[1.399, 0.445, 7.651], [0.722, 6.189, 3.731], [1.25, 4.277, 5.097], [8.005, 6.929, 8.139], [3.238, 1.969, 6.265], [3.03, 4.871, 7.152], [4.122, 0.825, 9.031], [4.458, 7.093, 6.576], [6.123, 6.108, 3.792], [4.757, 9.972, 1.13], [2.103, 7.123, 5.598], [0.039, 8.344, 9.231], [9.192, 5.194, 5.799], [8.93, 9.131, 3.707], [4.64, 0.908, 4.085], [3.913, 8.528, 3.962], [4.705, 8.341, 9.319], [5.284, 4.421, 7.909], [6.309, 2.431, 6.006], [6.452, 5.92, 9.58], [6.255, 8.869, 3.928], [1.378, 0.73, 5.022], [9.551, 0.109, 9.935], [1.237, 8.482, 3.325], [7.863, 4.131, 7.873], [2.379, 0.152, 2.448], [1.741, 5.438, 9.232], [6.507, 5.623, 6.169], [6.768, 10.012, 9.497], [7.517, 5.077, 1.151], [5.782, 7.673, 1.409], [3.12, 3.208, 9.648], [9.827, 3.961, 2.393], [10.175, 8.534, 1.449], [5.298, 3.867, 2.183], [0.117, 3.793, 7.819], [8.625, 6.354, 3.353], [3.353, 9.558, 6.264], [2.036, 9.831, 10.301], [0.709, 2.957, 0.332], [2.287, 7.905, 8.109], [7.579, 3.65, 3.941], [0.028, 7.019, 7.038], [1.889, 2.796, 2.914], [7.463, 0.188, 1.463], [8.499, 2.561, 0.508], [9.72, 5.739, 9.824], [7.738, 0.912, 4.335], [8.163, 7.669, 5.619], [8.016, 8.024, 0.274], [1.963, 4.832, 1.615], [2.391, 7.502, 1.011], [8.704, 9.381, 7.288], [7.53, 1.539, 8.203], [8.938, 2.599, 5.964], [6.295, 9.839, 6.24], [3.758, 1.969, 1.196]], "Si": [[7.659, 2.411, 4.991], [3.07, 7.884, 6.728], [4.344, 2.112, 9.954], [8.874, 7.778, 7.098], [3.045, 6.066, 1.382], [2.268, 0.571, 6.327], [9.804, 2.552, 1.42], [9.364, 8.892, 0.097], [9.172, 3.921, 6.868]]}}, "run_times": ["melt and quench on the learned potential PET-MAD-S 1.6 (with VASP's single points, to correct its pressure), 6 runs (99 to 102 atoms): 4,048 to 7,475 s each on 4 vCPUs (AMD EPYC, Intel Xeon).", "r²SCAN+rVV10 relaxation in VASP, 6 runs (99 to 102 atoms): 218 to 941 s each on 16 vCPUs (AMD EPYC, Intel Xeon).", "r²SCAN response to a field in VASP, 4 runs (99 to 102 atoms): 469 to 725 s each on 16 vCPUs (AMD EPYC, Intel Xeon).", "r²SCAN+rVV10 force constants in VASP, 4 runs (99 to 102 atoms): 340 to 889 s each on 16 vCPUs (AMD EPYC, Intel Xeon).", "r²SCAN+rVV10 elastic constants in VASP, 6 runs (99 to 102 atoms): 591 to 1,077 s each on 16 vCPUs (AMD EPYC, Intel Xeon).", "HSE06 levels in VASP, 4 runs (99 to 102 atoms): 75 to 193 s each on 16 vCPUs (AMD EPYC).", "r²SCAN optical spectrum in VASP, 4 runs (99 to 102 atoms): 451 to 586 s each on 16 vCPUs (AMD EPYC, Intel Xeon)."]}